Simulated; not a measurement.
{"material": "amorphous P₂Sn₂O₉ on 4H-SiC", "family": "amorphous insulators on GaN and silicon carbide", "design": {"channel": "4H-SiC", "host": "Sn", "guest": "P", "share": 0.5, "nitrogen": 0}, "what": "one cell of amorphous P₂Sn₂O₉", "formula": "Sn16O72P16", "method": "Quenched from the melt with the learned potential PET-MAD, which also gave the vibrations, and relaxed with its cell in r²SCAN (our DFT code). The gap with vibrations is from one snapshot, so its difference from the gap at rest is noisy. A gap is at Γ. It passes over one filled level for every 20 anions, and up to as many empty ones that are spread over fewer than ten atoms. The optical permittivity is from r²SCAN in VASP.", "check_against_measurements": {"summary": "Barriers for holes were compared with 18 photoemission values from three groups, mostly of simple oxides on GaN. A change of insulator within one group's values was 0.63 eV off, against 1.03 eV for predicting no change, but among the metal oxides alone it was hardly better than predicting no change. Barriers for electrons failed the same check (1.6 eV off, no better than no change), and oxynitrides, the interface's own dipole and the other properties are unchecked.", "properties": {"barrier for holes": {"bar": "missed, with an error in a change of 0.63 eV, where 0.5 was allowed and predicting no change gives 1.03", "least_change_taken_as_resolved": "0.65 eV"}}, "failed": {"barrier for electrons": "an error in a change of 1.63 eV, against a bar of 0.50 and 1.60 for predicting no change"}}, "known_limit": "Against 12 measured cases on GaN and SiC, ten of this method's conduction edges were within about 0.8 eV, as often high as low. MgO's was about 3 eV too low, and that of an oxide of Al and Ti 1.5 eV too high. So a change in the barrier for electrons between insulators was no better than predicting none.", "caveats": ["By our own rule, a cell is partly crystallised if its cations' strongest Bragg peak is over half a perfect crystal's. Glassy ones have 0.15 to 0.4 of it, and some lie between.", "The hybrid's gaps of these glasses can miss those of real films by about 2 eV either way. Silica's is 9.9 eV against a measured 8.9 (Afanas'ev and Stesmans, 2000), and MgO's barriers on GaN are 2.3 eV for holes and 0.1 for electrons, against a measured 1.2 and 2.8 (Supardan and colleagues, 2019)."], "quench_ps": 13.8, "partly_crystallised": false, "density_g_cm3": 3.688, "optical_permittivity_zz": 2.62, "gap_ev": {"r2scan": 2.662, "hse06": 3.806, "dielectric_dependent_pbe0": 5.902, "dielectric_dependent_pbe0_with_vibrations": 5.762}, "cations": {"P": {"anions_around": 4.0, "median_bond_angstrom": 1.534}, "Sn": {"anions_around": 5.375, "median_bond_angstrom": 2.035}}, "largest_force_left_ev_angstrom": 0.051, "structure_from_learned_potential": {"lattice_angstrom": [[11.753, 0.0, 0.0], [0.0, 11.753, 0.0], [0.0, 0.0, 11.753]], "sites_fractional": [["P", 0.9954, 0.0172, 0.4752], ["P", 0.1381, 0.7389, 0.5033], ["O", 0.8934, 0.4319, 0.0251], ["O", 0.8823, 0.075, 0.4965], ["O", 0.018, 0.5151, 0.3417], ["O", 0.7937, 0.6645, 0.6415], ["O", 0.9821, 0.7657, 0.7519], ["Sn", 0.6822, 0.0049, 0.1253], ["O", 0.4571, 0.2665, 0.0701], ["O", 0.7774, 0.5744, 0.2504], ["P", 0.9945, 0.3528, 0.999], ["O", 0.4003, 0.8831, 0.6434], ["O", 0.6555, 0.5109, 0.6178], ["Sn", 0.3201, 0.941, 0.7977], ["P", 0.4522, 0.173, 0.1789], ["P", 0.2085, 0.9594, 0.9986], ["O", 0.5676, 0.1169, 0.1892], ["O", 0.7487, 0.2772, 0.6375], ["O", 0.339, 0.5323, 0.5736], ["O", 0.8936, 0.6005, 0.8596], ["O", 0.458, 0.2901, 0.2608], ["P", 0.1245, 0.5085, 0.4123], ["Sn", 0.8932, 0.7998, 0.6077], ["O", 0.2373, 0.4082, 0.748], ["Sn", 0.8692, 0.8976, 0.2647], ["O", 0.4447, 0.0636, 0.7733], ["O", 0.5302, 0.7106, 0.6739], ["Sn", 0.8354, 0.4344, 0.8528], ["O", 0.1738, 0.8946, 0.889], ["O", 0.5795, 0.8672, 0.5262], ["O", 0.3683, 0.2561, 0.8015], ["O", 0.4044, 0.7517, 0.0567], ["O", 0.2913, 0.6325, 0.9294], ["O", 0.3533, 0.9948, 0.4133], ["Sn", 0.8866, 0.6361, 0.362], ["O", 0.1115, 0.4005, 0.037], ["Sn", 0.2327, 0.5138, 0.0434], ["Sn", 0.7227, 0.9754, 0.4993], ["O", 0.0975, 0.4777, 0.5366], ["O", 0.8376, 0.071, 0.1634], ["O", 0.5207, 0.5184, 0.3723], ["O", 0.3465, 0.1103, 0.1882], ["Sn", 0.3546, 0.8388, 0.3577], ["Sn", 0.9627, 0.0705, 0.0498], ["O", 0.3495, 0.6852, 0.2922], ["O", 0.5749, 0.7051, 0.164], ["O", 0.1767, 0.6387, 0.4201], ["Sn", 0.0701, 0.7632, 0.1099], ["O", 0.3961, 0.798, 0.8464], ["O", 0.3293, 0.4091, 0.9393], ["O", 0.1037, 0.0946, 0.486], ["O", 0.0131, 0.9198, 0.5628], ["O", 0.7253, 0.9795, 0.3351], ["P", 0.6709, 0.1848, 0.6612], ["O", 0.9765, 0.9077, 0.1112], ["P", 0.5056, 0.8085, 0.1274], ["Sn", 0.1949, 0.5458, 0.661], ["O", 0.6732, 0.0945, 0.9758], ["O", 0.4211, 0.7409, 0.4906], ["O", 0.9887, 0.3447, 0.8667], ["Sn", 0.5773, 0.5663, 0.7606], ["O", 0.3644, 0.1705, 0.6006], ["O", 0.0113, 0.7079, 0.5073], ["P", 0.4006, 0.7027, 0.931], ["O", 0.8731, 0.0831, 0.9015], ["O", 0.9676, 0.7414, 0.2494], ["O", 0.6811, 0.4958, 0.8657], ["O", 0.1917, 0.7176, 0.6191], ["O", 0.1897, 0.8418, 0.4444], ["P", 0.3475, 0.3889, 0.8138], ["Sn", 0.6169, 0.5664, 0.2474], ["Sn", 0.2567, 0.0393, 0.5398], ["O", 0.4475, 0.4519, 0.763], ["O", 0.0428, 0.7154, 0.9499], ["O", 0.5467, 0.2357, 0.6993], ["O", 0.9992, 0.9703, 0.3513], ["O", 0.2061, 0.8748, 0.1007], ["O", 0.8588, 0.4633, 0.6809], ["O", 0.1303, 0.063, 0.0194], ["O", 0.355, 0.4506, 0.1537], ["O", 0.2311, 0.4543, 0.3638], ["O", 0.7059, 0.1079, 0.7685], ["P", 0.4892, 0.8026, 0.5911], ["P", 1.0, 0.6682, 0.8367], ["P", 0.4294, 0.1748, 0.7124], ["O", 0.8217, 0.5271, 0.4807], ["O", 0.5616, 0.8934, 0.0493], ["O", 0.3289, 0.0019, 0.9669], ["O", 0.2097, 0.0071, 0.6922], ["O", 0.1595, 0.6237, 0.1418], ["O", 0.5064, 0.6326, 0.9087], ["O", 0.9851, 0.2395, 0.0618], ["P", 0.458, 0.3728, 0.1533], ["P", 0.7846, 0.5386, 0.6053], ["O", 0.5681, 0.4401, 0.1409], ["O", 0.6333, 0.102, 0.5684], ["P", 0.7573, 0.1441, 0.8895], ["O", 0.4585, 0.8765, 0.2276], ["Sn", 0.3686, 0.5711, 0.4152], ["O", 0.7617, 0.2722, 0.8927], ["O", 0.7516, 0.8544, 0.1523], ["O", 0.83, 0.7887, 0.4235], ["O", 0.7773, 0.9103, 0.6414], ["O", 0.0951, 0.5854, 0.7911]]}, "structure_after_r2scan": {"lattice_angstrom": [[11.895, -0.011, 0.016], [-0.011, 11.786, 0.167], [0.016, 0.167, 11.395]], "sites_fractional": [["P", 0.9886, 0.0154, 0.472], ["P", 0.1305, 0.7326, 0.4986], ["O", 0.8891, 0.4172, 0.0386], ["O", 0.8737, 0.0679, 0.4893], ["O", 0.0121, 0.5115, 0.3367], ["O", 0.7914, 0.6604, 0.6458], ["O", 0.9833, 0.7598, 0.7535], ["Sn", 0.6865, 0.0068, 0.1322], ["O", 0.4688, 0.2809, 0.0687], ["O", 0.7787, 0.585, 0.2433], ["P", 0.9971, 0.352, 0.008], ["O", 0.4041, 0.8826, 0.6434], ["O", 0.6523, 0.5091, 0.6218], ["Sn", 0.3284, 0.9379, 0.8002], ["P", 0.4626, 0.1829, 0.1793], ["P", 0.2158, 0.9589, 0.0052], ["O", 0.5762, 0.1266, 0.1893], ["O", 0.7409, 0.2753, 0.6097], ["O", 0.3342, 0.5296, 0.5695], ["O", 0.8951, 0.5959, 0.8671], ["O", 0.4674, 0.2962, 0.2656], ["P", 0.1196, 0.5047, 0.4059], ["Sn", 0.8895, 0.7966, 0.6095], ["O", 0.239, 0.3981, 0.7439], ["Sn", 0.8741, 0.8955, 0.2552], ["O", 0.4461, 0.0644, 0.7691], ["O", 0.525, 0.7035, 0.6718], ["Sn", 0.8351, 0.4327, 0.8623], ["O", 0.1876, 0.8817, 0.9013], ["O", 0.578, 0.8593, 0.5183], ["O", 0.3769, 0.256, 0.8066], ["O", 0.41, 0.7535, 0.0655], ["O", 0.3015, 0.6327, 0.9335], ["O", 0.3363, 0.999, 0.4131], ["Sn", 0.8879, 0.6362, 0.3606], ["O", 0.105, 0.4102, 0.0532], ["Sn", 0.2329, 0.5147, 0.0493], ["Sn", 0.7168, 0.9665, 0.4928], ["O", 0.0949, 0.4701, 0.5348], ["O", 0.847, 0.0677, 0.1607], ["O", 0.5157, 0.5221, 0.3737], ["O", 0.3572, 0.1217, 0.1872], ["Sn", 0.3377, 0.8439, 0.3558], ["Sn", 0.9691, 0.0695, 0.0419], ["O", 0.3399, 0.6926, 0.2862], ["O", 0.576, 0.7221, 0.1881], ["O", 0.1674, 0.6351, 0.4136], ["Sn", 0.0797, 0.7646, 0.1104], ["O", 0.4109, 0.7999, 0.851], ["O", 0.3171, 0.4021, 0.9451], ["O", 0.0913, 0.0981, 0.4864], ["O", 0.0075, 0.9177, 0.5638], ["O", 0.72, 0.9745, 0.3224], ["P", 0.6666, 0.1834, 0.645], ["O", 0.9833, 0.9048, 0.0984], ["P", 0.5041, 0.8182, 0.1376], ["Sn", 0.1922, 0.5383, 0.659], ["O", 0.6805, 0.0926, 0.973], ["O", 0.4123, 0.744, 0.4881], ["O", 0.9925, 0.3515, 0.8722], ["Sn", 0.5769, 0.564, 0.7686], ["O", 0.3537, 0.1788, 0.6002], ["O", 0.0051, 0.7021, 0.5083], ["P", 0.4094, 0.7028, 0.9388], ["O", 0.8774, 0.0874, 0.8912], ["O", 0.9737, 0.7422, 0.2496], ["O", 0.682, 0.4938, 0.8755], ["O", 0.1873, 0.7112, 0.616], ["O", 0.1753, 0.8375, 0.4344], ["P", 0.3453, 0.3857, 0.8177], ["Sn", 0.6209, 0.5734, 0.2544], ["Sn", 0.2451, 0.0503, 0.5412], ["O", 0.4425, 0.457, 0.7713], ["O", 0.0513, 0.7009, 0.9541], ["O", 0.5441, 0.2355, 0.6839], ["O", 0.9981, 0.9717, 0.3453], ["O", 0.2108, 0.8823, 0.12], ["O", 0.8532, 0.4578, 0.6841], ["O", 0.135, 0.061, 0.0102], ["O", 0.3643, 0.4598, 0.1567], ["O", 0.2252, 0.4542, 0.3548], ["O", 0.7063, 0.1106, 0.7589], ["P", 0.4857, 0.7991, 0.5879], ["P", 0.0023, 0.6597, 0.8398], ["P", 0.4281, 0.1776, 0.7091], ["O", 0.8139, 0.528, 0.4788], ["O", 0.562, 0.9027, 0.0564], ["O", 0.3338, 0.0028, 0.9708], ["O", 0.211, 0.0034, 0.6987], ["O", 0.1668, 0.6264, 0.149], ["O", 0.514, 0.6322, 0.921], ["O", 0.9999, 0.2337, 0.0667], ["P", 0.4669, 0.3832, 0.1559], ["P", 0.7797, 0.5359, 0.6083], ["O", 0.5742, 0.4528, 0.1422], ["O", 0.6284, 0.0949, 0.558], ["P", 0.7605, 0.1443, 0.8817], ["O", 0.4503, 0.8877, 0.2335], ["Sn", 0.3626, 0.5739, 0.4074], ["O", 0.7638, 0.2717, 0.8826], ["O", 0.761, 0.8561, 0.1378], ["O", 0.8287, 0.7897, 0.4207], ["O", 0.772, 0.9035, 0.6417], ["O", 0.0927, 0.5755, 0.7919]]}, "run_times": ["r²SCAN and HSE06 on the channel's crystal in our DFT code (8 atoms): 8 s on 16 vCPUs (Intel Xeon).", "melt, quench and vibrations of the glass with PET-MAD, 6 runs (104 atoms): 1,321 to 2,279 s each on 4 vCPUs (AMD EPYC, Intel Xeon).", "r²SCAN relaxation of the glass in our DFT code, 6 runs (104 atoms): 208 to 545 s each on 16 vCPUs (AMD EPYC, Intel Xeon).", "levels of the glass in our DFT code, once with HSE06 and twice with dielectric-dependent PBE0, 6 runs (104 atoms): 262 to 427 s each on 16 vCPUs (AMD EPYC, Intel Xeon).", "melt and quench of the insulator on the channel with PET-MAD, 10 runs (284 atoms): 820 to 1,860 s each on 16 vCPUs (AMD EPYC, Intel Xeon).", "r²SCAN relaxation of the stack in our DFT code, 10 runs (380 atoms): 217 to 698 s each on 16 vCPUs (AMD EPYC, Intel Xeon)."]}